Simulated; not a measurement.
{"material": "amorphous Al₅₀Bi₅₀ oxide", "nominal_atomic_percent": {"Al": 20.0, "Bi": 20.0, "O": 60.0}, "how_its_cells_were_made": "The learned potential PET-MAD-S 1.6 cooled 6 melts of about 100 atoms (starting temperature 3700 to 3900 K) at 81 to 85 K/ps, with its pressure corrected to DFT's, to 45% of their starting temperature, and then to 300 K in a few ps. VASP, in r²SCAN+rVV10 without spin, then relaxed each glass's atoms and volume at 0 K. Springs kept the hot anions from pairing. So fast a quench leaves more disorder than a real glass has, and the composition may really crystallise or unmix.", "cell": "Number 3 of 6. One cell's values scatter about the glass's.", "atoms_in_the_cell": {"Al": 20, "Bi": 20, "O": 60}, "structure": {"method": "A learned potential's quench, last relaxed in r²SCAN+rVV10 by our DFT code.", "cubic_cell_side_angstrom": 11.345, "positions_angstrom": {"Al": [[0.28, 2.83, 1.53], [6.74, 9.82, 4.21], [1.3, 10.17, 4.39], [2.28, 10.86, 9.94], [9.65, 10.56, 2.69], [10.68, 7.79, 9.75], [9.59, 6.15, 7.05], [7.09, 5.21, 1.28], [6.9, 7.95, 7.1], [2.65, 1.21, 6.04], [5.48, 2.76, 0.7], [7.37, 0.32, 6.84], [3.2, 3.92, 2.53], [2.86, 8.11, 10.08], [8.77, 9.59, 8.65], [4.06, 6.82, 1.61], [7.92, 1.73, 1.01], [0.58, 10.03, 7.72], [3.81, 9.4, 3.54], [1.11, 3.21, 7.9]], "Bi": [[11.19, 1.46, 4.81], [1.08, 8.54, 1.36], [10.29, 0.03, 11.16], [3.77, 4.5, 5.87], [5.28, 5.88, 9.32], [9.78, 9.17, 5.58], [9.43, 2.04, 8.72], [3.79, 9.51, 7.06], [6.3, 10.77, 9.93], [6.14, 6.8, 3.9], [2.11, 4.49, 11.06], [7.05, 3.8, 7.08], [1.0, 6.42, 4.36], [9.6, 4.87, 10.43], [8.54, 3.66, 3.94], [5.66, 1.6, 4.03], [8.69, 7.92, 0.76], [2.48, 0.57, 1.41], [1.49, 6.59, 7.64], [4.06, 2.25, 9.13]], "O": [[9.31, 2.05, 11.2], [1.19, 1.98, 6.69], [6.61, 0.04, 5.3], [2.98, 5.44, 1.66], [2.08, 3.05, 1.44], [8.81, 0.1, 1.41], [7.06, 3.56, 0.78], [4.59, 4.24, 8.28], [11.1, 11.02, 3.56], [7.81, 6.07, 11.27], [0.43, 1.14, 1.04], [11.07, 6.48, 6.1], [1.85, 0.71, 4.51], [6.31, 1.23, 0.28], [7.69, 2.02, 2.81], [1.84, 8.8, 7.49], [3.11, 0.09, 7.29], [10.99, 2.88, 3.14], [2.63, 4.23, 4.11], [8.38, 11.1, 9.64], [0.07, 4.11, 0.35], [3.48, 7.79, 0.32], [6.57, 3.44, 4.82], [8.69, 10.46, 7.01], [8.58, 7.56, 6.78], [2.53, 6.7, 5.76], [8.73, 4.8, 6.34], [2.98, 9.68, 5.06], [2.06, 2.94, 9.36], [0.58, 8.47, 4.03], [5.24, 10.35, 3.35], [6.09, 6.44, 7.49], [0.85, 11.15, 9.01], [5.65, 6.09, 1.72], [10.42, 9.41, 1.53], [10.42, 6.88, 0.08], [2.29, 9.92, 2.7], [3.44, 6.87, 8.94], [4.66, 2.99, 2.26], [1.08, 7.97, 10.15], [3.22, 0.79, 10.7], [4.1, 7.69, 3.16], [1.99, 4.47, 7.03], [10.53, 9.03, 8.25], [10.86, 3.64, 8.46], [0.26, 10.47, 6.03], [6.15, 0.44, 8.14], [8.19, 1.91, 6.82], [7.07, 8.34, 3.06], [8.09, 3.62, 9.04], [3.46, 9.64, 9.48], [7.98, 5.37, 2.81], [1.63, 10.27, 0.2], [4.35, 3.46, 10.9], [6.31, 8.61, 5.56], [7.04, 8.99, 8.53], [10.12, 6.34, 8.78], [4.02, 2.31, 5.79], [9.2, 8.74, 10.22], [8.55, 10.18, 3.99]]}}, "density": {"method": "The volume that VASP's r²SCAN+rVV10 gave after the learned potential's quench.", "known_error": "It was 4% from the measured density (root mean square) in 45 oxide glasses and dense films.", "g_per_cm3": 6.46}, "thermal_conductivity": {"method": "Calculated by the harmonic theory of Allen and Feldman, in r²SCAN+rVV10 without spin, by our plane-wave PAW DFT code. That relaxed the cell's atoms again at its volume, to 0.003 eV/Å, and found its force constants by perturbation theory, at 500 eV and Γ. They were interpolated to 4×4×4 wavevectors, with the long-ranged forces of the Born charges. A mode's diffusivity sums its couplings to the others by the heat flux, and we gave that sum's delta function a Gaussian's standard deviation of 1.2 meV, which is four spacings of the lower half of the modes. The modes have Bose–Einstein statistics, and the structure is frozen at every temperature. Anharmonicity, the long free paths of sound waves, any electrons' heat and a film's interfaces are left out.", "known_error": "It usually reads low, and it failed its check on films. For about 55 bulk oxide glasses at room temperature, it gave a median 0.8 of the measured value, and 0.65 to 1.1 for eight in ten. About a quarter of those were measured as diffusivities, which we multiplied by our own heat capacities. For 19 oxide and nitride films the median was 0.8 too, but that range was 0.5 to 1.6, and it predicted the changes between one laboratory's films no better than assuming none. In–Zn and In–Ga–Zn oxides read 0.45 to 0.75, and no oxide of Hf or Zr could be checked. Other temperatures are nearly unchecked, and the cold values can be much lower still, as Si₃N₄'s was at 100 K.", "at_300_k_w_per_m_k": 0.607, "along_x_y_and_z_at_300_k_w_per_m_k": [0.609, 0.614, 0.598], "by_temperature_w_per_m_k": {"100 K": 0.288, "150 K": 0.407, "200 K": 0.497, "250 K": 0.561, "300 K": 0.607, "400 K": 0.665, "500 K": 0.697, "600 K": 0.717}}, "dielectric_response": {"method": "Perturbation theory in r²SCAN+rVV10 by our DFT code, on a shifted 2×2×2 mesh, with the ions' part from the harmonic modes at Γ. One soft mode can dominate that part in a cell.", "known_error": "These weren't themselves checked against measurements. In 356 oxide cells both constants were a median 2% above those of a method in VASP, whose static constant erred by about 25% against measured oxides. That one was 1.6 to 1.8 times too high for five of nine films with much La or Zr, and only 0.4 to 0.6 of the four highest measured constants, those of Nb₂O₅, SrTa₂O₆, LaLuO₃ and a bismuth borate.", "electronic_dielectric_constant": 4.07, "static_dielectric_constant": 19.1, "mean_born_charges_e": {"Al": 2.84, "Bi": 3.78, "O": -2.21}}, "run_times": ["r²SCAN+rVV10 relaxation, perturbation theory with a field and Allen–Feldman sums in our DFT code (100 atoms): 623 s on 16 vCPUs (AMD EPYC)."]}